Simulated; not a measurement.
{"film": "amorphous InGaZnO₄", "defect": "one F in place of an O", "series": "F atoms in place of O in amorphous InGaZnO₄, from site to site", "method": "Plane-wave PAW DFT in our DFT code, at the one k-point (¼, ¼, ¼) and at the film's own fixed lattice. r²SCAN found the structures, with the middle of a smooth cutoff at 330 eV in the searches and then at 540 eV. HSE06, DD-PBE0 and HISS are single points at those structures, at 510 eV. DD-PBE0 has 1/ε∞ = 0.276 of exact exchange, by the film's calculated ε∞, and HISS is a double range-separated hybrid. An even number of electrons was relaxed without spin, and then tested for a lower magnetic state in r²SCAN, but not in the hybrids. \"HSE06, relaxed\" is no single point, but has each structure converged again in HSE06. At each charge DFT relaxed starting structures about the site. Where a first round of those gave a form of the wanted sort, with an even number of electrons, a learned potential proposed more. The lowest form of that sort was taken, which needn't be the lowest in the cell. Where hops were searched, it then settled, step by step, into any lower minimum that it reaches with its charge kept, either over less than 0.2 eV or, if that minimum is no hop away, by a way no higher than its lowest hop. The film wasn't annealed about it. At +1 it's the ion F⁻ at the chosen O's site, or within 2.5 Å of it. At −1, r²SCAN searched for a form that traps two further electrons on metals, of which one lies within 4.2 Å of that site or of the ion. Where there is none, or the level (+1/−1) lies over the conduction edge, it's a shallow donor as far as this search shows, and any such trap is at most metastable. Its starts had the ion at or beside its site, so that form and level are for an ion that has had no time to diffuse away. Parting into a neutral vacancy and a distant ion is often lower, and is estimated apart, where both were calculated. That adds the vacancy's formation energy to that of the added ion that is its cell's lowest in r²SCAN, with no interaction or barrier. Charge 0 wasn't searched, since all three traps of one electron that we tested gave it to the band in a larger cell. A formation energy has the Fermi level at the same method's conduction edge, counts F from ½F₂ and O from ½O₂ at rest, and has Kumagai and Oba's correction for a charge's images. A level (q/q′) is the Fermi level at which those charges' lowest forms tie. Unless they say otherwise, levels are counted from the same method's conduction edge in the perfect cell, with its atoms at rest, so a positive one is in the band. The valence edge is that cell's highest filled level, and a level under it means that the holes would rather be in the band. Two charges' forms may lie at different places, and what is calculated from both then includes the energy of that move. The edges are from a 2×2×2 mesh through Γ. Electrons that spread over more than a quarter of the atoms are the band's, and give no value. Atoms' charges and spins, lengths and harmonic wavenumbers are r²SCAN's, the last with all but the defect's own atoms held. A free energy adds the ideal gases, those atoms' modes and an O₂'s spin states, less the chosen O's three modes for each O of the film that those atoms include or replace, and no other change in the film's vibrations or edges. To see whether the glass itself had relaxed, each of r²SCAN's forms was undone and relaxed, which can miss a gain. A form one hop away wasn't, and may include one. It's the end of a hop that was recorded, and others may end lower. In, Ga and Zn count as bonded to O, F or N within 2.65, 2.35 and 2.5 Å, and to Cl within 0.35 more. Two anions are bonded within 2.1 Å, or 2.3 with Cl. A metal's count of O leaves out an added O₂. Its bond to O is broken or made if it passes that length by 0.15 Å on both sides. Coordinates are in Å from the middle of the defect's anions, or from the O that has most of a lone hole, as are a form's distances to the chosen site and to other forms. The film's change leaves out any atom that is added or taken out, with its bonds.", "film's_making": "The film is modelled by 8 cubic, periodic and stoichiometric cells of 168 atoms, with no surface and no hydrogen of their own. A learned potential cooled each from a melt, at 10 K/ps from 1,900 to 700 K, at no pressure. r²SCAN relaxed the cells to zero pressure, though a cube keeps a shear stress of about 1 GPa, and aged them: it put a vacancy (neutral, and +2) or a proton at each O, or a hydride beside each metal atom, relaxed, undid that and relaxed again, and kept any form that was over 0.04 eV lower with no O–O or metal–metal bond. A wider search can still find lower ones. A sputtered or ALD film isn't made so, and its structure may differ.", "known_errors": "At 30 sites of ten such defects in three compositions, r²SCAN's search was repeated with up to twice the starts and other random shakes. Of their 55 forms, 51 kept their energy within 0.05 eV. The other four differed by 0.3 to 0.5 eV (20 to 35% of r²SCAN's mean gap), two each way, so a search can miss a lower form. The two that fell were among the five traps beside F or Cl, so the level (+1/−1) may well be too high, there by 0.15 eV. In cells four times as large, relaxed again in r²SCAN at the lower cutoff and with no new search, 55 formation energies moved by 0.13 eV, and 39 levels by 0.12 (root mean squares; both about 9% of that gap). Those of charged added O, of two holes and of two trapped electrons moved by up to 0.5. At the same structures, 16 r²SCAN levels differed in VASP by 0.04 eV, and 47 formation energies by 0.08 (root mean squares; 3 and 6% of that gap). From each method's conduction edge, 27 two-electron levels of added O, and of N, F or Cl in an O's place, lay on average 0.60 eV higher in r²SCAN than in the RPA with G₀W₀'s edge, and 0.42 higher in HSE06 (20 and 14% of G₀W₀'s gap). DD-PBE0's and HISS's differed from the RPA's by 2 and 4% of it (root mean squares).", "lab_check": "No energy or level of this defect in an amorphous film was compared with a measurement, so those and their trends with composition are unchecked. In crystals, the enthalpies of making ZnF₂ and GaF₃ from their metals' oxides and F₂, with O₂ given off, were compared with measured ones, at 298 K and with r²SCAN's harmonic modes. HSE06's were 2.5% off (0.05 eV for each F; a root mean square), within our bar of 0.2 eV, r²SCAN's and DD-PBE0's 3%, and HISS's 6%. In crystalline In₂O₃ and ZnO, r²SCAN's search found no form that traps further electrons. That agrees with measured films of In₂O₃ and (Mg,Zn)O, in which F is a shallow donor, though most of their F gives no carrier. HSE06's gap of amorphous InGaZnO₄ is 21% under measured ones, and DD-PBE0's and HISS's are 8 to 9% over.", "cell": {"atoms": "In24 Ga24 Zn24 O96", "side_Å": 12.92, "film's_density_g/cm³": 5.84}, "site": "cell 3, site 145 (Ga2Zn), an O that was chosen at random, apart from its cell's others", "that_O_in_the_perfect_film": {"its_metals_(and_how_many_O_each_has)": "Ga at 1.85 Å (5 O), Ga at 1.86 Å (4 O), Zn at 2.11 Å (5 O)", "Bader_charge_e": -1.3, "electron's_potential_energy_over_the_mean_at_O_eV": 0.3, "atoms_within_3.5_Å_of_it_xyz": "O 0.00 0.00 0.00; Ga -0.89 -1.54 0.51; Ga 1.25 0.63 1.21; Zn -0.90 1.91 -0.11; O 0.93 2.44 0.87; O -1.68 1.67 1.68; O 0.70 -2.52 1.33; O 0.51 0.31 2.91; O -2.83 -1.20 -0.26; O -1.82 -1.34 2.17; O -0.90 -3.04 -0.66; O -2.12 1.88 -1.67; O 3.08 0.59 1.01; O 2.69 0.32 -1.93; Zn 0.25 -2.43 -2.29; Ga -1.40 0.27 3.05; O -1.62 -1.32 -2.67; O 2.00 -2.43 -1.31"}, "cell's_gap_eV": {"r²SCAN": 1.26, "HSE06": 2.38, "DD-PBE0": 3.33, "HISS": 3.27, "HSE06, relaxed": 2.4}, "calculated_static_permittivity_in_the_correction": 13.1, "charges": [{"charge": "+1", "starting_structures": "26", "it_is": "a fluoride ion", "its_anions": [{"atom": "F", "its_metals_(and_how_many_O_each_has)": "Ga at 1.85 Å (4 O), Zn at 2.20 Å (4 O)", "Bader_charge_e": -0.78}], "from_the_chosen_site_Å": 0.25, "film's_change": {"furthest_move": "Ga by 1.11 Å", "move_over_0.5_Å": "1 Ga, 1 O and 1 Zn", "bonds_broken": "1 In–O and 1 Zn–O", "bonds_made": "2 Ga–O and 1 Zn–O"}, "atoms_within_3.5_Å_xyz": "F 0.00 0.00 0.00; Ga -0.76 -1.55 0.67; Zn -0.67 2.09 0.15; O -1.54 1.57 1.78; O -2.66 -1.19 -0.12; O 0.85 -2.46 1.44; O -1.87 1.94 -1.49; O 1.14 2.53 1.34; O -0.72 -3.01 -0.55; O -1.66 -1.35 2.31; Ga 1.93 1.12 2.26; O 0.66 0.12 3.11; O -1.45 -1.28 -2.55; Zn 0.48 -2.38 -2.17; Ga -1.24 0.28 3.18; In -2.96 0.11 -1.81; O 2.23 -2.38 -1.20", "its_own_atoms'_wavenumbers_cm⁻¹": [442, 225, 170], "formation_energy_eV": {"r²SCAN": -1.23, "HSE06": -1.08, "DD-PBE0": -0.7, "HISS": -0.79, "HSE06, relaxed": -1.0}, "of_which_the_images'_correction_in_r²SCAN_eV": 0.07, "to_add_for_a_free_energy_eV": {"against": "1 bar of F₂ and 0.2 bar of O₂", "100 °C": -0.08}}, {"charge": "−1", "starting_structures": "54, of which 28 shared their charge with a band, or had no bond to hold it", "it_is": "a fluoride ion, with two electrons trapped near it", "its_anions": [{"atom": "F", "its_metals_(and_how_many_O_each_has)": "Ga at 1.82 Å (4 O)", "Bader_charge_e": -0.79}], "trapped_electrons": {"of_the_highest_filled_level": "Ga with 3 O has 21% (and gains 0.71 e), Zn with 3 O has 19% (and gains 0.46 e)", "closest_of_those_metals": "Ga–Zn at 2.48 Å, against 3.02 in the perfect film"}, "from_the_chosen_site_Å": 0.31, "film's_change": {"furthest_move": "O by 2.20 Å", "move_over_0.5_Å": "11 O, 2 Ga, 3 In and 4 Zn", "bonds_broken": "2 In–O, 3 Ga–O and 4 Zn–O", "bonds_made": "1 In–O, 3 Ga–O and 5 Zn–O"}, "atoms_within_3.5_Å_xyz": "F 0.00 0.00 0.00; Ga -0.67 -1.63 0.48; Zn -0.53 2.51 0.46; O -2.61 -1.25 -0.24; O -1.51 1.57 1.94; O 0.94 -2.48 1.30; Ga -0.88 0.12 2.87; O -1.54 -1.44 2.14; O 0.96 0.03 2.94; O -1.97 2.03 -1.31; O -0.66 -3.07 -0.71; O -1.42 -1.28 -2.68; In -2.82 0.17 -1.81; Zn 0.45 -2.37 -2.37; O 2.20 -2.21 -1.33; Ga 2.13 1.29 2.33; O 2.81 0.60 -1.96; O 1.29 2.78 1.69", "its_own_atoms'_wavenumbers_cm⁻¹": [477, 180, 155], "trapped_electrons'_Kohn–Sham_level_from_the_conduction_edge_eV": {"r²SCAN": -0.77, "HSE06": -1.45, "DD-PBE0": -2.31, "HISS": -2.03, "HSE06, relaxed": -1.49}, "formation_energy_eV": {"r²SCAN": -0.86, "HSE06": -1.06, "DD-PBE0": -1.47, "HISS": -1.42, "HSE06, relaxed": -1.1}, "of_which_the_images'_correction_in_r²SCAN_eV": 0.05, "to_add_for_a_free_energy_eV": {"against": "1 bar of F₂ and 0.2 bar of O₂"}}], "between_the_charges'_forms_in_r²SCAN_Å": {"+1 and −1": 0.1}, "levels_from_the_conduction_edge_eV": {"(+1/−1)": {"r²SCAN": 0.19, "HSE06": 0.01, "DD-PBE0": -0.38, "HISS": -0.31, "HSE06, relaxed": -0.05}}, "stablest_of_these_charges_at_the_conduction_edge,_before_any_hop": {"r²SCAN": "+1", "HSE06": "+1", "DD-PBE0": "−1", "HISS": "−1", "HSE06, relaxed": "−1"}, "those_methods_agree_on_it": false, "formation_energy_of_this_site's_bare_vacancy,_before_any_settling_elsewhere,_by_charge_eV": {"+2": {"r²SCAN": 3.31, "HSE06": 3.54, "DD-PBE0": 4.37, "HISS": 4.5, "HSE06, relaxed": 3.66}, "0": {"r²SCAN": 3.51, "HSE06": 3.39, "DD-PBE0": 3.44, "HISS": 3.73, "HSE06, relaxed": 3.4}}, "energy_of_filling_it_from_½F₂,_with_electrons_at_the_conduction_edge_eV": {"from charge 0 to +1": {"r²SCAN": -4.74, "HSE06": -4.47, "DD-PBE0": -4.14, "HISS": -4.52, "HSE06, relaxed": -4.4}, "from charge +2 to +1": {"r²SCAN": -4.54, "HSE06": -4.62, "DD-PBE0": -5.07, "HISS": -5.29, "HSE06, relaxed": -4.66}}, "if_it_parts_into_that_vacancy_and_a_distant_ion": {"added_ions_compared_in_this_cell": 4, "formation_energy_of_the_lowest_at_−1_eV": {"r²SCAN": -3.51, "HSE06": -3.45, "DD-PBE0": -3.91, "HISS": -4.06, "HSE06, relaxed": -3.49}, "its_sum_with_the_neutral_vacancy's_eV": {"r²SCAN": 0.0, "HSE06": -0.07, "DD-PBE0": -0.47, "HISS": -0.33, "HSE06, relaxed": -0.08}, "that_sum_over_the_searched_form_at_−1_eV": {"r²SCAN": 0.86, "HSE06": 1.0, "DD-PBE0": 1.0, "HISS": 1.09, "HSE06, relaxed": 1.01}, "level_(+1/−1)_with_that_sum,_from_the_conduction_edge_eV": {"r²SCAN": 0.61, "HSE06": 0.51, "DD-PBE0": 0.12, "HISS": 0.23, "HSE06, relaxed": 0.46}}, "notes": ["At charge −1, the film doesn't go back once the defect is undone, but in r²SCAN stays 0.33 eV over where it began.", "In r²SCAN and HSE06 it's a shallow donor here, unless the ion can leave its site behind, and this form at −1 is at most metastable."], "note_on_the_runs": "A run of rough relaxations has up to four, with the time of all and the steps of the longest.", "run_times": ["rough r²SCAN relaxations of a search, in our DFT code, 33 runs (168 atoms): 67 to 2,342 s each on 4 vCPUs (AMD EPYC, Intel Xeon).", "relaxations with a learned potential, and not DFT (168 atoms): 5 s on one shared H100.", "r²SCAN relaxation and single point, in our DFT code, 5 runs (168 atoms): 182 to 628 s each on 8 vCPUs (AMD EPYC, Intel Xeon).", "single points in HSE06, DD-PBE0, HISS, with the search for lower states, in our DFT code, 2 runs (168 atoms): 42 to 44 s each on one H100.", "HSE06 relaxation and single point, in our DFT code, 2 runs (168 atoms): 32 to 35 s each on one H100.", "r²SCAN force constants by finite differences, in our DFT code, 3 runs (168 atoms): 295 to 543 s each on 8 vCPUs (AMD EPYC, Intel Xeon).", "the molecule F₂ in each method, with its modes, in our DFT code (2 atoms): 120 s on 8 vCPUs (AMD EPYC).", "the molecule O₂ in each method, in our DFT code (2 atoms): 231 s on 8 vCPUs (AMD EPYC).", "single points in HSE06, DD-PBE0, HISS, with the search for lower states, in our DFT code (168 atoms): 38 s on one H200.", "HSE06 relaxation and single point, in our DFT code (168 atoms): 26 s on one H200.", "single points in r²SCAN, HSE06, DD-PBE0, HISS, with the search for lower states, in our DFT code (168 atoms): 125 s on one H200.", "single points in HSE06, with the search for lower states, in our DFT code (168 atoms): 37 s on one H200."]}